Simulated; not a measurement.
{"material": "amorphous SiO₂/largely crystalline HfO₂ with an oxide layer of 75% Zr and 25% Pr", "family": "dipole layers between amorphous silica and largely crystalline hafnia", "design": {"dopant": "Pr", "codopant": "Zr", "share": 75}, "added_cations_1e14_per_cm2": {"Pr": 1.81, "Zr": 5.44}, "method": "Learned potentials made this structure. NEP89 quenched the two films, and PET-MAD relaxed them, and then, with every mass set to 25 u, melted the middle of the stack at 5000 K, held it at 3200 K for 4.5 ps, cooled it to 1400 K in 9 ps and then to 100 K, and relaxed it. r²SCAN in our DFT code at 500 eV (PAW, Γ point, dipole correction) then relaxed it for up to 12 steps, towards 0.12 eV/Å. Atoms tagged 0 stayed where the potentials put them, and those tagged 2 moved as one body. The undoped stacks' and crystalline oxides' values were calculated beforehand in our DFT code, with the same PAW files. A threshold shift is the vacuum step of a blank, which is the same stack with a layer of HfO₂, less this stack's. The learned potential is poor for open 4f shells, so it melted La in place of Pr, and only the DFT relaxation tells the two apart. There Pr is trivalent, with its 4f electrons held in the core, so their levels are left out of the gap.", "check_against_measurements": "This method missed its check: for six elements, differences between mean shifts were 0.32 V off, where 0.25 was allowed and predicting no change gives 0.44. That supports a large change's direction, and not its size. The other quantities are unchecked. No measured shift was compared for Pr. No measured shift was compared for Zr.", "limits": "There is no silicon channel, gate metal or fixed charge, and the layer was put at the interface by hand. The potentials have no explicit long-range electrostatics. PET-MAD's energies favour large dipoles more than r²SCAN's do, so it probably exaggerates differences between layers. The slab's free faces can set its gap. The melt's height is fixed by an assumed volume for each oxide, which the added thickness mostly repeats.", "note": "This is one small glass. Its step scatters from glass to glass by 0.6 to 1.2 V, depending on the layer, so only the mean of many is a prediction. A state's shares are as our DFT code divides it among the atoms, and another division would give other shares.", "caution": "Some of these results are doubtful; see the notes after them.", "zero_of_the_shifts": "The blank only adds HfO₂ to HfO₂, which should shift nothing, yet its vacuum step lies 0.26 ± 0.05 V from that of the stack with no layer, for an unknown cause. So the zero of these shifts is unsure by about that much, and those from the blank were mostly more negative than the measured ones.", "threshold_shift_of_all_cells_V": {"mean": -0.261, "standard_error": 0.068, "cells": 128, "mean_from_the_stack_with_no_layer": 0.004}, "r2SCAN": {"vacuum_step_hafnia_less_silica_eV": -0.291, "slab_gap_eV": 4.19, "highest_filled_state_shares": {"O": 0.95, "Si": 0.0, "Hf": 0.04, "Zr": 0.0, "Pr": 0.0}, "lowest_empty_state_shares": {"O": 0.46, "Si": 0.03, "Hf": 0.27, "Zr": 0.22, "Pr": 0.02}, "threshold_shift_V": -0.998, "largest_force_left_eV_per_angstrom": 0.081, "dopants": {"Pr": {"effective_coordination_number": 6.13, "oxygen_bond_angstrom": 2.483, "share_of_its_oxygens_on_Si": 0.36, "share_of_its_oxygens_on_Hf": 0.57}, "Zr": {"effective_coordination_number": 4.95, "oxygen_bond_angstrom": 2.053, "share_of_its_oxygens_on_Si": 0.23, "share_of_its_oxygens_on_Hf": 0.62}}, "Si_O_Si_bridges": 43, "oxygens_on_one_Si": 10, "O_O_bonds": 0}, "structure_from_the_learned_potentials": {"cell_angstrom": [10.5, 10.5, 29.0], "elements": "O O O Si O Si Si Si Si O O O Si O O Si O O Si O Si O O Si O Si O Si O Si O O O O O Si O O Si O Si O O O O O O Si O O O O O O O Si O Si Si Si Si O Si O O O O O Si O O O O Hf O Hf Hf O O O O O O O O O Hf Hf O O O Hf O Hf O O O O Hf O Hf O O O Hf O Hf Hf O O O O Hf Hf Hf O Hf Hf O Hf O O O Hf Hf Hf O O O Hf O Hf O O O O O O O O Hf O O O O O Zr O O Pr O O Pr O O Zr O O Zr O O Zr Zr O O Zr O", "tags": "10100111100101111100001100001000111111010101001000010001111010110101010022122122122221112121112222212211211121221221111211112212122111212111122211111111111111111111111", "positions_angstrom": [[2.616, 5.33, 10.117], [8.64, 5.703, 7.511], [1.908, 9.716, 9.136], [5.654, 4.928, 6.702], [6.681, 10.021, 8.811], [5.404, 0.464, 8.774], [2.965, 4.842, 11.588], [4.259, 7.439, 11.633], [1.475, 4.75, 9.152], [6.353, 4.644, 8.148], [8.553, 8.902, 7.393], [3.028, 3.224, 11.507], [1.719, 0.686, 8.492], [10.042, 1.909, 14.395], [0.387, 9.494, 11.794], [9.94, 2.003, 12.809], [5.115, 1.165, 10.23], [1.006, 1.715, 12.363], [2.967, 1.622, 5.923], [2.766, 3.223, 5.612], [8.082, 9.222, 8.89], [2.188, 3.916, 7.981], [9.149, 10.003, 9.848], [2.211, 1.835, 11.317], [8.873, 7.211, 5.364], [7.969, 4.474, 8.358], [9.904, 9.843, 5.352], [2.728, 4.519, 6.566], [10.098, 5.875, 11.518], [0.227, 0.651, 5.893], [0.451, 7.987, 6.734], [4.494, 1.259, 5.43], [6.861, 1.278, 14.747], [9.012, 0.812, 12.193], [8.354, 4.501, 9.916], [3.178, 8.744, 8.929], [1.71, 1.64, 9.801], [5.792, 7.848, 11.52], [8.563, 2.838, 5.97], [3.183, 0.559, 11.812], [8.208, 5.837, 5.941], [9.489, 3.373, 12.077], [2.876, 1.287, 7.517], [5.059, 9.525, 15.098], [8.455, 3.114, 7.584], [5.592, 3.574, 5.836], [2.085, 0.087, 14.667], [9.53, 8.482, 6.18], [0.432, 0.506, 7.509], [6.58, 5.996, 5.893], [1.726, 0.815, 5.231], [3.554, 7.978, 10.293], [4.114, 5.325, 6.827], [0.811, 6.047, 8.52], [7.326, 1.817, 5.555], [9.364, 9.907, 11.464], [7.785, 7.836, 9.792], [4.866, 0.86, 11.837], [7.389, 7.655, 11.374], [1.43, 6.865, 7.268], [5.982, 2.532, 14.115], [1.761, 5.754, 6.117], [9.662, 4.463, 10.891], [0.379, 3.901, 9.956], [8.563, 4.352, 5.285], [3.364, 8.077, 12.845], [5.712, 1.647, 7.669], [4.321, 9.782, 8.434], [5.797, 2.002, 6.098], [7.644, 6.375, 12.309], [2.737, 7.598, 7.898], [9.898, 2.016, 5.589], [8.174, 3.103, 21.956], [9.647, 10.102, 23.34], [4.959, 4.51, 18.817], [9.649, 3.102, 23.34], [1.81, 8.352, 22.237], [7.415, 10.061, 18.084], [0.443, 4.85, 23.708], [2.923, 6.602, 21.952], [4.702, 1.625, 19.659], [5.644, 6.604, 21.759], [8.502, 1.353, 23.769], [3.251, 4.852, 23.767], [8.172, 6.605, 21.956], [6.516, 8.387, 20.064], [6.174, 3.067, 19.66], [0.294, 6.244, 13.375], [0.442, 8.353, 23.711], [9.457, 5.174, 14.269], [5.643, 10.102, 21.759], [0.469, 10.089, 19.288], [8.233, 8.885, 12.139], [0.138, 6.612, 19.659], [0.397, 3.101, 21.752], [5.691, 1.352, 23.715], [2.925, 3.102, 21.952], [8.503, 8.354, 23.769], [4.397, 3.101, 23.342], [1.658, 1.27, 20.08], [7.06, 1.353, 22.244], [3.25, 1.353, 23.766], [4.951, 2.052, 12.94], [9.906, 1.438, 18.88], [7.062, 4.853, 22.242], [0.15, 3.005, 16.653], [1.864, 9.423, 13.123], [0.777, 7.799, 16.384], [0.394, 10.101, 21.753], [1.18, 8.344, 20.088], [0.395, 6.603, 21.754], [8.504, 4.855, 23.768], [5.873, 6.511, 19.605], [7.058, 8.354, 22.246], [1.812, 4.85, 22.237], [1.546, 4.961, 20.143], [3.096, 1.359, 18.572], [5.984, 10.272, 19.492], [9.936, 4.71, 18.604], [4.394, 10.102, 23.343], [2.717, 8.112, 15.981], [7.936, 9.11, 15.587], [1.335, 6.617, 17.969], [9.853, 4.881, 16.423], [1.811, 1.353, 22.236], [9.648, 6.603, 23.34], [9.021, 7.588, 19.249], [5.692, 4.852, 23.713], [3.152, 1.466, 16.542], [4.395, 6.601, 23.343], [5.646, 3.101, 21.758], [8.14, 8.187, 17.515], [1.943, 5.347, 12.732], [2.433, 3.558, 14.594], [3.25, 8.352, 23.765], [6.686, 6.621, 17.734], [0.442, 1.353, 23.708], [7.15, 1.33, 20.15], [0.649, 8.117, 14.105], [4.538, 10.142, 18.074], [0.473, 3.132, 19.409], [2.922, 10.102, 21.953], [8.171, 10.103, 21.956], [5.69, 8.352, 23.718], [3.886, 5.27, 16.766], [7.03, 4.872, 20.188], [2.995, 5.359, 18.549], [5.302, 3.353, 15.316], [1.031, 5.894, 15.409], [8.47, 1.41, 16.954], [6.813, 2.891, 17.774], [6.99, 3.5, 13.302], [3.48, 5.777, 14.709], [5.795, 10.218, 12.39], [7.926, 4.448, 16.04], [6.737, 9.846, 14.228], [3.968, 6.852, 19.335], [9.402, 6.883, 16.543], [5.958, 4.648, 16.799], [5.913, 5.944, 15.009], [10.154, 9.227, 17.494], [1.542, 2.154, 15.353], [7.443, 5.25, 13.979], [2.247, 3.235, 18.448], [4.274, 5.786, 11.946], [3.545, 9.901, 16.287], [1.96, 10.214, 18.029]]}, "structure_after_r2SCAN": {"cell_angstrom": [10.5, 10.5, 29.0], "elements": "O O O Si O Si Si Si Si O O O Si O O Si O O Si O Si O O Si O Si O Si O Si O O O O O Si O O Si O Si O O O O O O Si O O O O O O O Si O Si Si Si Si O Si O O O O O Si O O O O Hf O Hf Hf O O O O O O O O O Hf Hf O O O Hf O Hf O O O O Hf O Hf O O O Hf O Hf Hf O O O O Hf Hf Hf O Hf Hf O Hf O O O Hf Hf Hf O O O Hf O Hf O O O O O O O O Hf O O O O O Zr O O Pr O O Pr O O Zr O O Zr O O Zr Zr O O Zr O", "tags": "10100111100101111100001100001000111111010101001000010001111010110101010022122122122221112121112222212211211121221221111211112212122111212111122211111111111111111111111", "positions_angstrom": [[2.654, 5.357, 10.065], [8.64, 5.703, 7.511], [1.969, 9.724, 9.134], [5.654, 4.928, 6.702], [6.681, 10.021, 8.811], [5.401, 0.456, 8.739], [2.995, 4.882, 11.541], [4.335, 7.465, 11.597], [1.486, 4.757, 9.148], [6.353, 4.644, 8.148], [8.553, 8.902, 7.393], [3.035, 3.262, 11.454], [1.719, 0.686, 8.492], [10.004, 1.96, 14.384], [0.455, 9.61, 11.723], [9.94, 2.062, 12.793], [5.052, 1.199, 10.151], [1.02, 1.815, 12.377], [2.967, 1.622, 5.923], [2.766, 3.223, 5.612], [8.082, 9.222, 8.89], [2.188, 3.916, 7.981], [9.162, 10.023, 9.81], [2.205, 1.877, 11.301], [8.873, 7.211, 5.364], [7.969, 4.474, 8.358], [9.904, 9.843, 5.352], [2.728, 4.519, 6.566], [10.175, 5.92, 11.393], [0.227, 0.651, 5.893], [0.451, 7.987, 6.734], [4.494, 1.259, 5.43], [6.939, 1.351, 14.62], [9.036, 0.871, 12.141], [8.363, 4.502, 9.906], [3.234, 8.754, 8.883], [1.674, 1.634, 9.801], [5.879, 7.846, 11.647], [8.563, 2.838, 5.97], [3.18, 0.601, 11.781], [8.208, 5.837, 5.941], [9.506, 3.433, 12.057], [2.876, 1.287, 7.517], [5.114, 9.622, 14.942], [8.455, 3.114, 7.584], [5.592, 3.574, 5.836], [2.096, 0.215, 14.566], [9.53, 8.482, 6.18], [0.432, 0.506, 7.509], [6.58, 5.996, 5.893], [1.726, 0.815, 5.231], [3.741, 8.003, 10.211], [4.114, 5.325, 6.827], [0.811, 6.047, 8.52], [7.326, 1.817, 5.555], [9.418, 9.973, 11.419], [7.783, 7.844, 9.776], [4.863, 0.903, 11.762], [7.463, 7.687, 11.37], [1.43, 6.865, 7.268], [6.034, 2.586, 13.995], [1.761, 5.754, 6.117], [9.69, 4.494, 10.853], [0.397, 3.887, 9.932], [8.563, 4.352, 5.285], [3.39, 8.106, 12.763], [5.712, 1.647, 7.669], [4.345, 9.78, 8.312], [5.797, 2.002, 6.098], [7.814, 6.398, 12.235], [2.737, 7.598, 7.898], [9.898, 2.016, 5.589], [8.261, 3.275, 21.748], [9.734, 10.274, 23.132], [5.042, 4.654, 18.634], [9.736, 3.274, 23.132], [1.897, 8.524, 22.029], [7.482, 10.248, 17.845], [0.53, 5.022, 23.5], [3.01, 6.774, 21.745], [4.81, 1.792, 19.44], [5.731, 6.776, 21.551], [8.589, 1.525, 23.561], [3.338, 5.024, 23.559], [8.259, 6.777, 21.749], [6.62, 8.555, 19.827], [6.289, 3.231, 19.465], [0.306, 6.336, 13.268], [0.53, 8.525, 23.503], [9.533, 5.206, 14.14], [5.73, 10.274, 21.551], [0.542, 10.257, 19.079], [8.302, 8.936, 12.097], [0.235, 6.788, 19.476], [0.484, 3.273, 21.544], [5.778, 1.524, 23.508], [3.012, 3.274, 21.744], [8.59, 8.526, 23.561], [4.484, 3.273, 23.135], [1.744, 1.429, 19.866], [7.148, 1.526, 22.036], [3.337, 1.525, 23.558], [4.958, 2.076, 12.877], [9.988, 1.593, 18.674], [7.149, 5.025, 22.035], [0.209, 3.159, 16.531], [1.9, 9.481, 13.093], [0.813, 7.968, 16.224], [0.481, 10.273, 21.546], [1.272, 8.52, 19.871], [0.482, 6.775, 21.546], [8.591, 5.027, 23.56], [5.955, 6.681, 19.41], [7.146, 8.526, 22.038], [1.899, 5.023, 22.029], [1.632, 5.116, 19.931], [3.194, 1.508, 18.388], [6.085, 10.449, 19.282], [10.016, 4.885, 18.432], [4.481, 10.274, 23.136], [2.747, 8.261, 15.681], [8.008, 9.172, 15.39], [1.425, 6.784, 17.774], [9.928, 5.048, 16.288], [1.898, 1.525, 22.028], [9.735, 6.775, 23.132], [9.124, 7.767, 19.053], [5.779, 5.024, 23.505], [3.281, 1.609, 16.356], [4.482, 6.773, 23.135], [5.734, 3.274, 21.55], [8.188, 8.35, 17.35], [1.976, 5.452, 12.646], [2.49, 3.706, 14.494], [3.337, 8.524, 23.557], [6.745, 6.789, 17.527], [0.53, 1.525, 23.5], [7.249, 1.493, 19.95], [0.603, 8.231, 13.986], [4.593, 10.271, 17.914], [0.56, 3.279, 19.184], [3.009, 10.275, 21.745], [8.258, 10.275, 21.748], [5.778, 8.524, 23.51], [3.959, 5.425, 16.594], [7.122, 5.047, 19.979], [3.084, 5.507, 18.371], [5.405, 3.436, 15.195], [1.089, 6.034, 15.259], [8.574, 1.595, 16.7], [6.922, 3.047, 17.586], [7.027, 3.527, 13.134], [3.495, 6.013, 14.554], [5.846, 10.275, 12.231], [7.987, 4.607, 15.896], [6.801, 9.914, 14.072], [4.055, 7.012, 19.132], [9.466, 7.038, 16.374], [5.997, 4.791, 16.636], [5.937, 6.039, 14.797], [10.21, 9.412, 17.291], [1.626, 2.296, 15.253], [7.491, 5.256, 13.875], [2.342, 3.378, 18.229], [4.321, 5.809, 11.89], [3.609, 10.032, 16.139], [2.028, 10.373, 17.798]]}, "notes_on_the_results": {"known_limit": "Where our DFT code holds a lanthanide's 4f shell in the core, it uses pslibrary's PAW files with an added f projector. That projector was set by agreement with VASP, so a repeat in VASP isn't wholly independent. "}, "run_times": ["melt and quench of 2 cells with the learned potential PET-MAD, 64 runs (167 atoms): 2,138 to 7,939 s each on 4 vCPUs (AMD EPYC, Intel Xeon).", "r²SCAN relaxation in our DFT code, 128 runs (167 atoms): 136 to 1,283 s each on 16 vCPUs (AMD EPYC, Intel Xeon).", "HSE06 single point in our DFT code, 4 runs (167 atoms): 531 to 1,352 s each on 16 vCPUs (AMD EPYC, Intel Xeon)."]}